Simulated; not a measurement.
{"formula": "In2Pa2S5", "space_group": "Cmce", "property": "relaxed structure and formation energy", "method": {"name": "r²SCAN+rVV10", "program": "dft", "known_error": "On compounds of Pa to Cm in our tests, with or without rVV10, it missed over 50 measured formation enthalpies by 0.07 to 0.08 eV per atom and 147 volumes by 2.2% on average. Its competing phases and elements may have used any of our builds. Put on one zero, their energies agreed within 0.13 meV per atom in nine of ten, but about one magnetic run in fifty ended in another state."}, "notes": ["A learned potential took the relaxation's first steps, and DFT finished it. No distortion of lower symmetry was looked for, except any that an order of spins or orbitals brings, so the crystal may be unstable against one.", "The values with spin–orbit coupling rest on a further run, with no atom moved and the spins started along c. All the others leave it out. With Pa to Cm we haven't tested the coupling's effect on the formation energy against measurement, and it can differ much between functionals and between programs.", "The hull is built from a list of measured and predicted phases of these elements, in the same method. Most of those were relaxed by a learned potential and then loosely by DFT, which in a few left the potential's cell as it was.", "In our tests the cohesive energies of Th to Cm missed by up to 1 eV per atom.", "A label such as S1 counts that element's sites, in the structure's order.", "The formation energy is relative to fcc In, tetragonal Pa and orthorhombic S₈.", "Our list of phases has no other structure of this formula, so none was compared.", "Few compounds of Pa have been made, so a missing competing phase is likelier than usual.", "A partly filled 5f shell has several states in r²SCAN, and a calculation can end in one that is up to 0.1 eV per atom above the lowest, with another gap and another ranking of the magnetic orders.", "The moments on protactinium are the spins alone, without the orbital moment, which opposes the spin and is usually as large or larger. The real moments on protactinium, and their order, may be quite different, or they may vanish.", "Protactinium has no stable isotope, so this crystal is radioactive.", "r²SCAN+rVV10 can give a metal moments that are too large, or that the real one lacks, and can choose the wrong order."], "caution": "Some of these results are doubtful; see the notes after them.", "structure": {"cell": {"a": 15.43, "b": 7.557, "c": 7.543}, "sites": [["In", "8d", 0.203, 0, 0], ["Pa", "8f", 0, 0.1588, 0.3414], ["S", "4a", 0, 0, 0], ["S", "16g", 0.113, 0.148, 0.6477]], "relaxed_in": "r²SCAN+rVV10", "before_relaxation": {"source": "a calculated one from the Alexandria database", "space_group": "Cmce", "cell": {"a": 15.738, "b": 7.597, "c": 7.581}, "sites": [["In", "8d", 0.1996, 0, 0], ["Pa", "8f", 0, 0.1593, 0.3406], ["S", "4a", 0, 0, 0], ["S", "16g", 0.11, 0.1464, 0.646]]}}, "values": {"formation_energy_eV_per_atom": -1.345, "energy_above_hull_meV_per_atom": 102, "cohesive_energy_eV_per_atom": 5.17, "band_gap_eV": 0.0, "states_at_fermi_level_per_eV_per_atom": 0.2, "unenhanced_sommerfeld_coefficient_mJ_per_K2_per_mol_of_atoms": 0.48, "density_g_per_cm3": 6.43, "volume_Å3_per_atom": 24.43, "magnetic_order": "ferromagnetic", "kind_of_order_is_decided_in_this_method": false, "net_moment_μB_per_formula_unit": 2.0, "formation_energy_with_spin_orbit_eV_per_atom": -1.347, "band_gap_with_spin_orbit_eV": 0.0, "states_at_fermi_level_with_spin_orbit_per_eV_per_atom": 0.44, "dimensions_of_bonding": 3, "is_polar": false, "nearest_neighbours_Å": {"Pa–S": 2.7, "In–S": 3.13}, "neighbours": {"In": "7 S (1 at 3.13, 4 at 3.20 and 2 at 3.25 Å)", "Pa": "8 S (2 at 2.70, 2 at 2.84 and 4 at 2.90 Å) and 1 Pa at 3.39 Å", "S1": "4 Pa at 2.84 Å and 2 In at 3.13 Å", "S2": "3 Pa (1 at 2.70 and 2 at 2.90 Å) and 3 In (2 at 3.20 and 1 at 3.25 Å)"}, "lowest_mixture_of_other_formulas": [{"formula": "PaS2", "space_group": "P-62m", "share_of_atoms": 0.667, "formation_energy_eV_per_atom": -1.935, "structure_is_by_analogy": true}, {"formula": "InS", "space_group": "Pnnm", "share_of_atoms": 0.222, "formation_energy_eV_per_atom": -0.706, "structure_is_from": "the Materials Project"}, {"formula": "In", "share_of_atoms": 0.111}], "energy_above_that_mixture_meV_per_atom": 102}, "notes_on_the_results": {"notes": ["The states at the Fermi level are averaged over about 0.1 eV. Its bands overlap so little that this average may be what gives it most of them, so they and the Sommerfeld coefficient are only rough.", "Through its 7 S, In shares faces with 4 Pa, edges with 4 In and 2 Pa, and corners with 5 In and 6 Pa. Through its 8 S, Pa shares faces with 4 In and 5 Pa, edges with 2 In, and corners with 6 In and 2 Pa.", "The magnetic order is undecided, since the lowest states are too close to rank with confidence.", "It has no gap, as the valence and conduction bands overlap, by at least 0.05 eV. r²SCAN puts the filled 5f levels of protactinium too high and the empty ones too low, which can close a gap, and then makes its magnetic order unreliable.", "With spin–orbit coupling it has no gap, as the valence and conduction bands, of both spins together, overlap by at least 0.06 eV. Without it there is none, as they overlap by at least 0.05 eV. The two overlaps come from different k-points, so a change in them needn't all be the coupling's."]}, "run_times": {"relaxation_and_ground_state": ["The learned potential PET-MAD, first guess at the structure, which DFT may not use (18 atoms): 12 s on 4 vCPUs (AMD EPYC).", "r²SCAN+rVV10 single point (18 atoms, 3×3×3 k-mesh, spin-polarised): 50 s on 4 vCPUs (Intel Xeon).", "r²SCAN+rVV10 single point, 14 runs (light settings): from 9 s (18 atoms, 90 k-points) to 99 s (36 atoms, 64 k-points, spin-polarised) on 16 vCPUs, summing to 8.0 min.", "r²SCAN+rVV10 relaxation, 6 runs (spin-polarised): from 46 s (18 atoms, 200 k-points, 2 steps) to 8.6 min (36 atoms, 48 k-points, 11 steps) on 16 vCPUs (Intel Xeon), summing to 18 min.", "r²SCAN+rVV10 single point (18 atoms, 90 k-points, spin-polarised, light settings): 86 s on 16 vCPUs (AMD EPYC).", "r²SCAN+rVV10 single point (72 atoms, 64 k-points, spin-polarised, light settings): 28 min on 32 vCPUs (Intel Xeon).", "r²SCAN+rVV10 single point with band energies, 4 runs (18 atoms, 256 k-points, spin-polarised): from 23 s (bands at 7 k-points) to 94 s (bands at 95 k-points) on 16 vCPUs, summing to 3.8 min.", "r²SCAN+rVV10 single point with density of states (18 atoms, 48 k-points, 384-point k-mesh for the density of states, spin-polarised): 46 s on 16 vCPUs (Intel Xeon).", "r²SCAN+rVV10+SOC single point with density of states (18 atoms, 48 k-points, 384-point k-mesh for the density of states): 56 s on 16 vCPUs (AMD EPYC).", "r²SCAN+rVV10+SOC single point with band energies (18 atoms, 48 k-points, bands at 17 k-points): 71 s on 16 vCPUs (Intel Xeon).", "Together these used 24 vCPU-hours."]}}